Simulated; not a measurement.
{"formula": "NaLiRhCl6", "space_group": "P-31c", "property": "electric field gradients and quadrupole couplings", "method": {"name": "r²SCAN", "program": "dft", "known_error": "In our tests on 74 crystals, none a known magnet or with a U, 83 quadrupole couplings lay typically 10% from the measured ones, but small ones can be far off, and in four salts with nearly degenerate d orbitals Fe's Mössbauer splittings were mostly 1.6 to 3 times too large."}, "notes": ["The gradients are for atoms at rest. Vzz is the tensor's principal value of largest size. A coupling is the size of eQVzz/h, for the isotope's tabulated quadrupole moment Q (Stone, IAEA, INDC(NDS)-0833, 2021).", "The gradients are those of the magnetic state, whose order, uneven filling of the orbitals or slight distortion can give a site a gradient or an asymmetry that the structure's symmetry forbids. Where it makes a site's atoms differ, the largest is given. An NQR line leaves out the hyperfine field of that order, which would split it.", "The remaining notes are on the crystal's structure and ground state.", "Without a U, r²SCAN can turn an insulating oxide or halide with moments into a metal.", "r²SCAN can give a metal moments that are too large, or that the real one lacks, and can choose the wrong order."], "caution": "Some of these results are doubtful; see the notes after them.", "structure": {"cell": {"a": 6.308, "c": 11.715}, "sites": [["Na", "2b", 0, 0, 0], ["Li", "2c", "1/3", "2/3", 0.25], ["Rh", "2d", "2/3", "1/3", 0.25], ["Cl", "12i", 0.0234, 0.3724, 0.6362]], "relaxed_in": "r²SCAN", "starting_structure": "a calculated one from the Alexandria database"}, "values": {"sites": {"Na": {"Vzz_1e21_V_per_m2": -0.17, "asymmetry": 0.0, "isotope": "23Na", "quadrupole_coupling_size_MHz": 0.439, "highest_NQR_line_MHz": 0.22}, "Li": {"Vzz_1e21_V_per_m2": 0.02}, "Rh": {"Vzz_1e21_V_per_m2": 7.62, "asymmetry": 0.0}, "Cl": {"Vzz_1e21_V_per_m2": 19.9, "asymmetry": 0.15, "Vzz_axis": "towards a neighbouring Rh", "isotope": "35Cl", "quadrupole_coupling_size_MHz": 39.3, "highest_NQR_line_MHz": 19.7}}}, "ground_state": {"method": "r²SCAN", "program": "dft", "energy_above_hull_meV_per_atom": 45, "magnetic_order": "ferromagnetic"}, "notes_on_the_results": {"notes": ["Among the atoms of Cl, Vzz lies along 6 different directions.", "By Löwdin's projections, Cl's p orbital along the axis of Vzz holds 1.59 electrons, and the two across it 1.92 each on average. These counts move charge from anions to cations, so they compare only between sites with like neighbours, and to about 0.03 electron. In our tests such counts followed large changes of a gradient, but not always those of about 10%.", "At Na, Li and Rh, a coarser mesh of k-points may change the gradient by up to a quarter, or by 0.04 × 10²¹ V/m² where it is small.", "At Li the asymmetry comes out as 0.00, and 7Li's coupling and highest NQR line as 0.016 and 0.008 MHz. Only Vzz is given as a value, and it shows only that the gradient is near zero, since in a metal so small a one may be mostly the k-mesh's noise.", "The remaining notes are on the crystal's structure and ground state.", "The Rh ions lie on a symmetry axis and, by a rough count from the net moment, may have their d level partly filled. Uniform strains that split it led to no clearly lower state, but no run started from a Jahn–Teller distortion that alternates from ion to ion. So r²SCAN could have missed a gap that needs such a distortion, or an order of the orbitals or charges.", "The ground state leaves out spin–orbit coupling, which is strong on Rh, and can change or remove the moments, and with them the order and any gap."]}, "run_times": {"this_property": ["r²SCAN single point with electric field gradients, 2 runs (18 atoms, spin-polarised): 45 s (320 k-points) and 77 s (600 k-points) on 16 vCPUs (Intel Xeon).", "r²SCAN single point (18 atoms, 294 k-points, spin-polarised): 43 s on 16 vCPUs (Intel Xeon).", "Together these used 44 vCPU-minutes."]}}